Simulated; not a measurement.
{"formula": "Sc2Al", "space_group": "P6_3/mmc", "property": "relaxed structure and ground state", "method": {"name": "vdW-DF3-opt2", "program": "VASP 6.6.1", "in_general": "The crystal is relaxed with density functional theory in VASP, a plane-wave PAW code, using vdW-DF3-opt2, a nonlocal van der Waals functional, with spin. DFT starts from a learned potential's guess (PET-MAD or PET-OMat) where that lies near the starting structure, and from the starting structure too where the guess goes far. A few collinear magnetic orders are tried wherever a moment survives, and the relaxation keeps the starting symmetry unless such an order lowers it. All this is at 0 K, for perfectly ordered crystals, without zero-point energy, spin–orbit coupling or a Hubbard U. VASP gives the energies, forces and stresses, and our own optimiser moves the atoms and the cell, with the stress corrected for the finite cutoff."}, "values": {"volume_Å3_per_atom": 20.81, "density_g_per_cm3": 3.11, "formation_energy_eV_per_atom": -0.365, "band_gap_eV": 0.0, "magnetic_order": "none"}, "structure": {"cell": {"a": 4.863, "c": 6.096}, "sites": [["Sc", "2a", 0, 0, 0], ["Sc", "2c", "1/3", "2/3", 0.25], ["Al", "2d", "1/3", "2/3", 0.75]], "relaxed_in": "vdW-DF3-opt2", "starting_structure": "a calculated one from the Materials Project", "before_relaxation": {"space_group": "P6_3/mmc", "cell": {"a": 4.893, "c": 6.161}, "sites": [["Sc", "2a", 0, 0, 0], ["Sc", "2c", "1/3", "2/3", 0.25], ["Al", "2d", "1/3", "2/3", 0.75]]}}, "notes_on_the_results": {"notes": ["Relaxed Sc₂Al: space group P6_3/mmc, 6 atoms in the primitive cell, 20.81 Å³ per atom, 3.11 g/cm³", "Neighbours: Sc1 has 8 Sc (2 at 3.05 and 6 at 3.19 Å) and 6 Al at 3.19 Å. Sc2 has 5 Al (3 at 2.81 and 2 at 3.05 Å) and 6 Sc at 3.19 Å. Al has 11 Sc (3 at 2.81, 2 at 3.05 and 6 at 3.19 Å).", "Formation energy: −0.365 eV per atom, from hcp Sc (space group P6_3/mmc) and fcc Al (space group Fm-3m).", "Magnetism: no moments. No lower state came from starting with parallel or opposed spins.", "Band gap (vdW-DF3-opt2): none, so it is a metal. The density of states at the Fermi level, averaged over about 0.1 eV, is 1.42 per eV per atom."]}, "run_times": {"this_calculation": ["VASP, vdW-DF3-opt2 single point, 10 runs: from 42 s (6 atoms, 288 k-points, light settings) to 4.2 min (12 atoms, 144 k-points, spin-polarised, light settings) on 16 vCPUs, summing to 15 min.", "The learned potential PET-OMat, finite-difference Hessian to precondition DFT's relaxation (6 atoms): 8 s on 4 vCPUs (AMD EPYC).", "VASP, vdW-DF3-opt2 relaxation (6 atoms, 180 k-points, 3 steps): 93 s on 16 vCPUs (AMD EPYC).", "VASP, vdW-DF3-opt2 single point with band energies (6 atoms, 448 k-points, bands at 104 k-points): 1.7 min on 16 vCPUs (Intel Xeon).", "Together these used 5.0 vCPU-hours."]}}